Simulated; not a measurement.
{"formula": "ZrFePt2", "space_group": "I4/mmm", "property": "orbital make-up of the electronic states", "method": {"name": "r²SCAN, with Löwdin's projections of the states", "program": "our DFT code", "known_error": "In our tests on 61 crystals, our DFT code and VASP agreed within 0.05 eV on a centre and 1 point on a share nine times in ten, but another choice of orbitals often changes a share by 10 to 60% of itself, and typically moves a centre by 0.1 eV, or by 0.3 for an early metal's d and 0.7 for a metal's p."}, "notes": ["Our DFT code projects the states on free atoms' orbitals, made orthogonal by Löwdin's method, and our own script averages over energy, so counts and shares are approximate.", "A shell's centre is the mean energy of the middle 80% of its filled states, over all its element's atoms, and its marks are the means around their 10% and 90% points. Its count includes its share of the bonds, so a formally empty shell has one too.", "Energies are from the Fermi level, and states are counted down to −12 eV, or −17 for Zr 4d. A shell may have gaps between its marks, so its centre is a mean and needn't be a level. Weight in a distant band can pull a mark far out, and the centre too.", "Densities of states are of both spins, and are converged to about 5%, except beside narrow peaks and in dips. Those at the Fermi level are averaged over about 0.1 eV, so beside a steep edge they take in its tail.", "The rest of the states lies in shells that aren't named, such as most elements' outer s, or in no orbital, as between the atoms. Most metals' empty p shells aren't projected on, so their neighbours' counts and shares take in part of that weight.", "These states are calculated without spin–orbit coupling, which would split Pt 5d.", "The remaining notes are on the crystal's structure and ground state.", "r²SCAN puts the magnetic metals Cr, Fe and Co too low in energy beside many of their compounds, so one that has been made can seem unstable, most of all where that element is among its competing phases.", "r²SCAN can give a metal moments that are too large, or that the real one lacks, and can choose the wrong order."], "values": {"filled_shells": {"Zr 4d": {"electrons_per_atom": 3.1, "centre_eV": -3.13, "lower_mark_eV": -5.9, "upper_mark_eV": -0.6}, "Fe 3d": {"electrons_per_atom": 6.6, "centre_eV": -2.88, "lower_mark_eV": -5.0, "upper_mark_eV": -0.7}, "Pt 5d": {"electrons_per_atom": 8.9, "centre_eV": -3.92, "lower_mark_eV": -5.7, "upper_mark_eV": -1.9}}, "states_at_the_fermi_level_per_eV_per_atom": 0.46, "mean_states_per_eV_per_atom_in_ranges_from_the_fermi_level": {"−1.5 to 0 eV": 0.66, "−0.3 to 0 eV": 0.5, "0 to 0.3 eV": 0.48, "0 to 1.5 eV": 0.71}, "shares_at_the_fermi_level_percent": {"Fe 3d": 36, "Zr 4d": 30, "Pt 5d": 14, "the rest": 20}, "states_at_the_fermi_level_per_eV_per_atom_of_its_element": {"Zr 4d": 0.56, "Fe 3d": 0.67, "Pt 5d": 0.13}}, "structure": {"cell": {"a": 3.992, "c": 7.958}, "sites": [["Zr", "2a", 0, 0, 0], ["Fe", "2b", 0, 0, 0.5], ["Pt", "4d", 0, 0.5, 0.25]], "relaxed_in": "r²SCAN", "starting_structure": "a calculated one from the Alexandria database"}, "ground_state": {"method": "r²SCAN", "program": "our DFT code", "energy_above_hull_meV_per_atom": 73, "magnetic_order": "ferromagnetic"}, "notes_on_the_results": {"notes": ["Within 1.5 eV of the Fermi level the density of states, per eV and atom and averaged over about 0.1 eV, is highest (1.10) at +1.35 eV. Within 1.5 eV of the Fermi level it is lowest (0.46) at −0.35 eV."]}, "run_times": {"this_property": ["Our DFT code, r²SCAN single point with density of states (4 atoms, 10×10×10 k-mesh, 18×18×18 k-mesh for the density of states, spin-polarised): 22 s on 16 vCPUs (Intel Xeon)."]}}